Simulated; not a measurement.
{"formula": "Co2As2O5", "space_group": "P-1", "property": "dielectric response", "method": {"name": "r²SCAN+U (U = 2.3 eV on Co) finite displacements for the vibrations and the Born charges, by forces and Berry phases, and HSE06 perturbation theory for the electronic permittivity, at 0 K, in its magnetic order", "program": "dft", "known_error": "In our tests of this method on magnetic insulators in which HSE06 gave a value, most of them with a U, the electronic permittivity was typically 5% from the measured one (12 crystals, whose mean errors reached 10%), and the static one typically 7% (15, many measured at room temperature, whose mean errors reached 21%)."}, "notes": ["Perturbation theory here doesn't take r²SCAN with spin, so the electronic permittivity is HSE06's, on the same structure.", "The indices and the reflectance, at normal incidence, hold well below the gap and above the vibrations, and the polarisability is by Clausius and Mossotti's relation. A single permittivity is a mean over directions, and the single index and the reflectance follow from the mean electronic permittivity. The principal indices are listed lowest first, and the birefringence is their spread.", "Tensors have x along a and y in the plane of a and b, and a Born tensor is that of the atom at its site's listed position, with a row for each direction of the field. An element's sites are numbered in the structure's order.", "The listed frequencies are harmonic, at Γ and transverse, with each degenerate set given once. Stability away from Γ wasn't calculated.", "The remaining notes are on the crystal's structure and ground state.", "In our tests on oxides, the gap in r²SCAN with a U missed measured ones by 0.5 eV on average, and was about as often too wide as too narrow.", "r²SCAN+U can choose the wrong magnetic order, or give one to a crystal that really has none."], "caution": "The crystal's structure or ground state is in some doubt; see the notes after the results.", "structure": {"cell": {"a": 6.265, "b": 9.307, "c": 9.311, "alpha": 65.97, "beta": 78.62, "gamma": 81.98}, "sites": [["Co", "2i", 0.1023, 0.1567, 0.4135], ["Co", "2i", 0.1755, 0.5428, 0.734], ["Co", "2i", 0.3584, 0.3681, 0.0579], ["Co", "2i", 0.4021, 0.8458, 0.6089], ["As", "2i", 0.1131, 0.7476, 0.9642], ["As", "2i", 0.2373, 0.1696, 0.7208], ["As", "2i", 0.2732, 0.9874, 0.2251], ["As", "2i", 0.2851, 0.4908, 0.3906], ["O", "2i", 0.0887, 0.3873, 0.3678], ["O", "2i", 0.1161, 0.7574, 0.7667], ["O", "2i", 0.1267, 0.358, 0.9433], ["O", "2i", 0.1901, 0.9067, 0.4366], ["O", "2i", 0.2749, 0.3781, 0.6086], ["O", "2i", 0.3218, 0.5941, 0.0252], ["O", "2i", 0.3225, 0.0916, 0.571], ["O", "2i", 0.3749, 0.156, 0.2351], ["O", "2i", 0.4778, 0.6106, 0.6671], ["O", "2i", 0.4827, 0.1259, 0.8047]], "relaxed_in": "r²SCAN+U (U = 2.3 eV on Co)", "starting_structure": "a calculated one from the Materials Project"}, "values": {"static_permittivity": 7.98, "electronic_permittivity": 3.87, "ionic_permittivity": 4.11, "refractive_index": 1.97, "principal_refractive_indices": [1.918, 1.964, 2.015], "birefringence": 0.096, "reflectance_below_the_gap": 0.106, "electronic_polarisability_Å3_per_formula_unit": 14.1, "static_permittivity_tensor": [[8.09, -0.57, -0.1], [-0.57, 7.32, -0.08], [-0.1, -0.08, 8.52]], "electronic_permittivity_tensor": [[3.99, -0.11, 0.02], [-0.11, 3.8, -0.11], [0.02, -0.11, 3.8]], "born_charges_e": [{"site": "Co1", "mean": 2.12, "tensor": [[2.39, 0.13, -0.04], [0.04, 2.0, -0.16], [0.05, -0.07, 1.96]]}, {"site": "Co2", "mean": 2.33, "tensor": [[2.55, 0.12, -0.11], [0, 2.3, 0.04], [-0.08, 0.01, 2.15]]}, {"site": "Co3", "mean": 2.31, "tensor": [[2.67, 0.08, 0.09], [0.18, 2.15, -0.45], [0.08, -0.6, 2.1]]}, {"site": "Co4", "mean": 2.18, "tensor": [[2.16, -0.12, 0], [-0.09, 2.26, -0.31], [-0.07, -0.2, 2.13]]}, {"site": "As1", "mean": 2.63, "tensor": [[3.02, -0.64, 0.03], [-0.52, 1.98, -0.16], [-0.04, -0.15, 2.88]]}, {"site": "As2", "mean": 2.71, "tensor": [[2.47, -0.01, 0.44], [-0.26, 3.1, -0.23], [0.1, -0.18, 2.57]]}, {"site": "As3", "mean": 2.64, "tensor": [[2.59, -0.65, -0.52], [-0.36, 3.06, 0.3], [-0.23, -0.12, 2.27]]}, {"site": "As4", "mean": 2.65, "tensor": [[3.18, -0.03, 0.02], [0.09, 1.86, 0.03], [0.04, 0.55, 2.91]]}, {"site": "O1", "mean": -1.92, "tensor": [[-2.65, -0.98, -0.3], [-0.25, -1.89, 0.03], [-0.56, -0.28, -1.21]]}, {"site": "O2", "mean": -2.03, "tensor": [[-1.67, 0.01, -0.12], [-0.01, -1.52, -0.08], [-0.25, -0.7, -2.88]]}, {"site": "O3", "mean": -2.03, "tensor": [[-2.59, -0.76, 0.42], [-0.34, -1.39, 0.13], [0.66, 0.57, -2.1]]}, {"site": "O4", "mean": -1.9, "tensor": [[-1.68, -0.01, 0.65], [-0.05, -1.35, 0.29], [0.1, -0.02, -2.66]]}, {"site": "O5", "mean": -2.05, "tensor": [[-0.97, 0.21, -0.13], [-0.35, -2.43, 0.82], [0.16, 0.81, -2.74]]}, {"site": "O6", "mean": -2.05, "tensor": [[-2.55, 1.22, -0.2], [0.58, -2.17, 0.41], [-0.29, 0.76, -1.44]]}, {"site": "O7", "mean": -1.79, "tensor": [[-1.33, -0.06, -0.23], [0.39, -2.05, -0.8], [0.15, -0.54, -1.98]]}, {"site": "O8", "mean": -1.9, "tensor": [[-1.71, -0.38, -0.07], [-0.73, -2.43, 0.02], [0.1, 0.55, -1.55]]}, {"site": "O9", "mean": -1.9, "tensor": [[-2.47, 0.89, 0.4], [0.25, -1.93, 0.03], [0.59, -0.37, -1.29]]}, {"site": "O10", "mean": -2.02, "tensor": [[-3.41, 0.99, -0.32], [1.44, -1.54, 0.08], [-0.53, -0.02, -1.11]]}], "infrared_active_frequencies_cm-1": [64, 74, 83, 97, 111, 123, 124, 132, 142, 153, 157, 168, 170, 179, 186, 207, 208, 229, 237, 255, 258, 260, 270, 272, 280, 295, 308, 327, 354, 364, 375, 387, 402, 425, 448, 461, 468, 489, 509, 516, 536, 558, 576, 608, 625, 626, 674, 708, 722, 768, 792], "permittivity_that_each_adds": [0.04, 0.03, 0.02, 0.02, 0.03, 0.03, 0.01, 0.01, 0.01, 0.04, 0.09, 0.05, 0.09, 0.11, 0.15, 0.22, 0.24, 0.08, 0.06, 0.02, 0.13, 0.08, 0.06, 0.09, 0.03, 0.02, 0.07, 0.01, 0.04, 0.1, 0.23, 0.03, 0.07, 0.14, 0.17, 0.01, 0.05, 0.09, 0.08, 0.14, 0.02, 0.4, 0.04, 0.16, 0.07, 0.14, 0.12, 0.05, 0.05, 0.07, 0.03], "other_optical_frequencies_cm-1": [59, 67, 79, 85, 98, 108, 114, 121, 127, 137, 143, 147, 154, 158, 167, 176, 180, 187, 203, 210, 227, 238, 246, 257, 271, 282, 286, 289, 300, 317, 324, 339, 369, 385, 396, 405, 433, 435, 456, 462, 465, 490, 516, 536, 568, 598, 616, 632, 646, 680, 715, 759, 765, 791], "highest_polar_longitudinal_frequency_cm-1": 818}, "ground_state": {"method": "r²SCAN+U", "program": "dft", "energy_above_hull_meV_per_atom": 0, "magnetic_order": "ferrimagnetic", "kind_of_order_is_decided_in_this_method": false}, "notes_on_the_results": {"notes": ["Of the 4.11 that the ions add to the mean permittivity, 0.40 comes from the vibration at 558 cm⁻¹ (kinetic energy 86% O and 13% As). The lowest vibration that adds 0.1 or more is at 179 cm⁻¹ (49% Co, 27% O and 25% As), and adds 0.11. The polar vibrations' mean frequency, weighted by what each adds and taken over inverse squares, is 270 cm⁻¹. That leaves out those under 97 cm⁻¹, which together add only 0.09.", "The lowest optical vibration's kinetic energy is 60% As, 29% O and 11% Co, and the highest one's 91% O.", "The structure's symmetry forbids piezoelectricity.", "A comparison in PBEsol, with a U of 3.32 eV on Co, on the crystal relaxed again, gave no result. One of its runs stopped before its end. That relaxation, and any run in PBEsol with phonons or Berry phases, count in this record's times, but not in its values.", "The remaining notes are on the crystal's structure and ground state.", "The magnetic order is undecided, since the lowest states are too close to rank with confidence.", "The gap depends on the order: in r²SCAN+U and on the same k-points, another state, with opposed spins and no net moment, has a gap that is 0.12 eV wider."]}, "run_times": {"this_property": ["r²SCAN+U finite-difference Γ-point phonons with their ground state (36 atoms, 36 k-points, spin-polarised): 2.6 h on 16 vCPUs (Intel Xeon).", "r²SCAN+U single point with Berry-phase polarisation, 109 runs (36 atoms, 80 k-points, spin-polarised): 86 s to 7.6 min each on 16 vCPUs, summing to 6.0 h.", "HSE06 single point (36 atoms, 12 k-points, spin-polarised): 19 min on 16 vCPUs (AMD EPYC).", "HSE06 DFPT permittivity and Born charges with their ground state (36 atoms, 12 k-points, further k-points of its own for the field's response, spin-polarised): 33 min on 32 vCPUs (Intel Xeon).", "PBEsol+U single point, 3 runs (36 atoms, spin-polarised): from 36 s (24 k-points) to 2.6 min (80 k-points) on 4 vCPUs, summing to 4.6 min.", "PBEsol+U search for the lowest filling of the orbitals (36 atoms, 8 k-points, spin-polarised, light settings): 42 s on one H100 GPU.", "PBEsol+U relaxation (36 atoms, 24 k-points, spin-polarised, 7 steps): 6 s on one H100 GPU.", "PBEsol+U single point with band energies, 2 runs (36 atoms, 80 k-points, spin-polarised): 4 s (bands at 15 k-points) and 5 s (bands at 84 k-points) on one H100 GPU.", "PBEsol+U single point with band energies (36 atoms, 80 k-points, bands at 59 k-points, spin-polarised): 5.6 min on 4 vCPUs (Intel Xeon 6975P-C).", "PBEsol+U DFPT Γ-point phonons, permittivity and Born charges with their ground state, unfinished (36 atoms, 36 k-points, spin-polarised): 2.9 h on 16 vCPUs (Intel Xeon).", "Together these used 207 vCPU-hours and 57 s of an H100."]}}